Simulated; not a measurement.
{"property": "core-level binding energies and their shifts (XPS)", "surface": "TiN(111), with a full layer of O in the places of the next N, and H on one O in three", "species": "SiMe3(NC4H8) (trimethyl(pyrrolidino)silane), after a reaction on the surface. It has become C7H18NSi (with H from the slab, with no bond to the surface). Within the slab 1 O–H bond opened.", "structure_from": "r²SCAN+rVV10 in our DFT code relaxed it, after a search with a learned potential. That search was for the whole adsorbate and met this product on the way, so other products may lie lower, and the barrier to it wasn't calculated. In that functional it lies at -1.43 eV from the clean slab and the free adsorbate.", "series": ["Core levels of the products of the adsorption of trimethylsilyl compounds, Me3SiX, on TiN(111), with a full layer of O in the places of the next N, and H on one O in three, changing the group X", "Core levels of the products of the adsorption of SiMe3(NC4H8) on the metals, nitrides and oxides that meet in selective deposition, changing the surface", "Core levels of the products of the adsorption of SiMe3(NC4H8) on TiN(111), changing how the surface is ended"], "slab": "The slab was cut from the bulk crystal, with 7 atomic layers, of which 4 are Ti. The lowest 3 are held at the bulk's places. A held layer of O covers its back. Here its cell has 48 Ti, 37 N, 24 O, 21 H, Si and 7 C in all, on 0.93 nm², which makes 1.08 of the added species per nm². The full, ordered layer is an idealised ending.", "definition": "A binding energy is the energy that takes one electron out of that atom's core shell, with the other electrons relaxed and the nuclei held, as in the main line of an X-ray photoelectron spectrum (XPS). It counts from the Fermi level. For a shift from a gas, the clean face's work function is added. A shift is this line less the other, so that a positive one is a higher binding energy. Its initial-state part is the change in the depth of the shell's Kohn–Sham level without a hole, and its final-state part is the rest, which is negative where the hole is better screened. Satellites, multiplets and vibrations are left out.", "method": "Plane-wave PAW DFT in VASP 6.6.1, in r²SCAN, RPBE and PBEsol, all on that one structure, with a cutoff of 450 eV, real-space projectors, Gaussian smearing of 0.15 eV, a shifted 3×3 mesh, and the Coulomb kernel cut off across the vacuum. The PAW files are Ti_sv, N_GW, O, H, Si_GW and C. Each energy is the difference of two self-consistent total energies, with and without the hole (ΔSCF). The hole is spherical and has no spin, and the rest of the core is frozen. The runs have no spin. The electron goes to the Fermi level. Our own classical correction, for a charge and its mirror image with the calculated dipole, takes out the repulsion of the hole's periodic images. Charges are Bader's, from critic2, and count the hole's own. They're only a rough guide to a shift, since a hole makes its atom's basin swell, and the border between two atoms of one element moves easily. So a species' gain of Bader electrons overstates what the hole draws from the slab, most of all where its atom is bonded to the surface. A bond here is a distance within about 0.4 Å of the sum of two covalent radii. For H that is 0.3 Å, so a line's fragment may be named without an H that bridges to the surface.", "scale": "The calculation gives only differences, so each functional is made to match one measured line of each element, which no shift depends on: Si 2p3/2 at 107.1 eV in SiH4 gas (our estimate from the 107.3 eV that Ozaki et al., 2016 give for Si 2p, which we take for the doublet's centre); N 1s at 405.52 eV in NH3 gas (as given by Jana and Herbert, 2023); C 1s at 290.84 eV in CH4 gas (as given by Wang and Chong, 2025); O 1s at 539.9 eV in H2O gas (as given by Ozaki et al., 2016); Ti 2p3/2 at 453.8 eV from the Fermi level in titanium (as given by the X-Ray Data Booklet).", "known_errors": "Our lab check was on faces of metals, clean and with atoms or small molecules. r²SCAN missed 19 measured shifts of the substrate's own top atoms by 0.07 eV on average, or 20% of their mean size (RPBE by 0.06 eV and PBEsol by 0.06 eV), and by 0.1 at most, and had the right sign in 15 of the 15 of 0.2 eV or more. It missed 34 binding energies by 0.20 eV on average, or 0.05% (RPBE by 0.26 eV and PBEsol by 0.27 eV), and by 0.7 at most. In a change of those from one species or surface to another it missed by 0.29 eV, or 23% of the changes' mean size. That met our own marks. It had no case like this one, with such a species on this sort of substrate, so these values' errors may be larger. The scale of Ti is set in a metallic crystal, and carries over to other materials less well. On such scales r²SCAN's binding energies of gases were off from measurements by -0.1 to +0.1 eV for Sn, -1.2 to -0.3 eV for Ti, -1.1 to -0.3 eV for Cr, +0.3 to +0.4 eV for Fe and +0.2 to +0.9 eV for Co (at most 0.3%), and no other element was tested. A distance between such a line and another element's has that error too, and shifts between like compounds should be surer. On the molecules by which we chose the PAW files, r²SCAN's shifts differed on average from those of all-electron PySCF, whose whole core relaxes, by 0.18 eV for Si (7%; 6 molecules; 0.11 eV in the final-state part alone), 0.04 eV for N (1%; 8 molecules; 0.02 eV in the final-state part alone), 0.05 eV for C (1%; 10 molecules; 0.03 eV in the final-state part alone), 0.03 eV for O (2%; 8 molecules; 0.05 eV in the final-state part alone) and 0.09 eV for Ti (3%; 3 molecules; 0.10 eV in the final-state part alone). In tests on Al, Cu or Ru, a line moved by 0.02 eV on average and 0.07 at most with the holes twice as far apart, at the same coverage (6 holes, in PBEsol); by 0.01 eV on average and 0.02 at most with a finer k-mesh (6 holes, in PBEsol); by 0.04 eV on average and 0.14 at most with a cutoff of 600 eV and exact projectors (6 holes, in r²SCAN). At the top of a tall species the holes' distance moved one by 0.11 eV. No thicker slab of a metal was tested. No shift of a surface species from a free molecule was checked against measurements, and such a one also has the error of the face's vacuum level. The lines are for this coverage, and include the field of the species in the other cells. In three PBEsol tests outside metals, a quarter of the coverage moved a line by 0.14 to 0.37 eV, or 14 to 27% of the species' change to the vacuum level. A line also depends on its structure: bonds 0.02 Å shorter moved one molecule's Hf 4f by 0.22 eV.", "substrate": {"about": "Its own lines are of a hole in a supercell of 128 atoms of the bulk crystal, at the slab's calculated lattice. The scales' crystals have lattices of their own, so even a pure metal's line can differ a little from the one that sets its scale.", "binding_energy_eV": {"Ti 2p3/2": {"r²SCAN": 454.73, "RPBE": 454.75, "PBEsol": 454.76}, "N 1s": {"r²SCAN": 397.22, "RPBE": 397.22, "PBEsol": 397.43}}, "clean_face's_work_function_eV": {"r²SCAN": 3.48, "RPBE": 3.35, "PBEsol": 3.56}, "work_function_with_the_species_in_r²SCAN_eV": 1.97}, "lines": [{"line": "Si 2p3/2", "atom": "Si1", "which_is": "Si in C7H18NSi (which has no bond to the surface), bonded to N and 3 C", "atoms_like_it_with_itself": 1, "bond_lengths_ang": {"N": [1.83], "C": [1.85, 1.86, 1.87]}, "height_over_the_clean_face's_outermost_heavy_atom_ang": 3.3, "doubt": "With a hole in every cell the work function is under 2 eV, so the species probably draws too many electrons. In one such test, putting the holes twice as far apart cut those by 30%, and the line by 0.11 eV. The hole draws much of an electron from the slab, although its species has no bond to the surface. That state may be weak in a spectrum, whose main line would then lie higher.", "binding_energy_eV": {"r²SCAN": 103.01, "RPBE": 102.77, "PBEsol": 102.79}, "shifts": [{"from": "free SiMe3(NC4H8)'s Si bonded to N and 3 C", "eV": {"r²SCAN": 0.79, "RPBE": 0.5, "PBEsol": 0.64}, "initial-state_part_in_r²SCAN_eV": 2.02, "final-state_part_in_r²SCAN_eV": -1.23}], "in_r²SCAN": {"bader_charge_without_and_with_the_hole_e": [2.84, 1.99], "species'_gain_of_bader_electrons_with_the_hole": 0.64, "correction_for_the_hole's_images_already_included_eV": -0.02}}, {"line": "N 1s", "atom": "N2", "which_is": "N in C7H18NSi (which has no bond to the surface), bonded to H, 2 C and Si", "atoms_like_it_with_itself": 1, "bond_lengths_ang": {"H": [1.09], "C": [1.51, 1.52], "Si": [1.83]}, "hydrogen_bonds": ["donated to O, 1.50 Å from the H"], "height_over_the_clean_face's_outermost_heavy_atom_ang": 2.5, "doubt": "With a hole in every cell the work function is under 2 eV, so the species probably draws too many electrons. In one such test, putting the holes twice as far apart cut those by 30%, and the line by 0.11 eV. The hole draws much of an electron from the slab, although its species has no bond to the surface. That state may be weak in a spectrum, whose main line would then lie higher.", "binding_energy_eV": {"r²SCAN": 401.9, "RPBE": 401.74, "PBEsol": 401.82}, "shifts": [{"from": "the substrate's own line", "eV": {"r²SCAN": 4.68, "RPBE": 4.52, "PBEsol": 4.39}, "initial-state_part_in_r²SCAN_eV": 2.46, "final-state_part_in_r²SCAN_eV": 2.22}, {"from": "free SiMe3(NC4H8)'s N bonded to 2 C and Si", "eV": {"r²SCAN": 2.04, "RPBE": 1.8, "PBEsol": 1.88}, "initial-state_part_in_r²SCAN_eV": 3.37, "final-state_part_in_r²SCAN_eV": -1.33}], "in_r²SCAN": {"bader_charge_without_and_with_the_hole_e": [-1.42, -1.3], "species'_gain_of_bader_electrons_with_the_hole": 0.51, "correction_for_the_hole's_images_already_included_eV": -0.01}}, {"line": "C 1s", "atom": "C3", "which_is": "C in C7H18NSi (which has no bond to the surface), bonded to 2 H, N and C", "atoms_like_it_with_itself": 2, "bond_lengths_ang": {"H": [1.09, 1.09], "N": [1.51], "C": [1.52]}, "height_over_the_clean_face's_outermost_heavy_atom_ang": 2.7, "doubt": "With a hole in every cell the work function is under 2 eV, so the species probably draws too many electrons. In one such test, putting the holes twice as far apart cut those by 30%, and the line by 0.11 eV. The hole draws much of an electron from the slab, although its species has no bond to the surface. That state may be weak in a spectrum, whose main line would then lie higher.", "binding_energy_eV": {"r²SCAN": 287.62, "RPBE": 287.43, "PBEsol": 287.46}, "shifts": [{"from": "free SiMe3(NC4H8)'s C bonded to 2 H, N and C", "eV": {"r²SCAN": 0.08, "RPBE": -0.16, "PBEsol": -0.03}, "initial-state_part_in_r²SCAN_eV": 1.54, "final-state_part_in_r²SCAN_eV": -1.46}], "in_r²SCAN": {"bader_charge_without_and_with_the_hole_e": [0.26, -0.79], "species'_gain_of_bader_electrons_with_the_hole": 0.59, "correction_for_the_hole's_images_already_included_eV": -0.01}}, {"line": "C 1s", "atom": "C4", "which_is": "C in C7H18NSi (which has no bond to the surface), bonded to 3 H and Si", "atoms_like_it_with_itself": 2, "bond_lengths_ang": {"H": [1.09, 1.09, 1.09], "Si": [1.85]}, "height_over_the_clean_face's_outermost_heavy_atom_ang": 2.8, "doubt": "With a hole in every cell the work function is under 2 eV, so the species probably draws too many electrons. In one such test, putting the holes twice as far apart cut those by 30%, and the line by 0.11 eV. The hole draws much of an electron from the slab, although its species has no bond to the surface. That state may be weak in a spectrum, whose main line would then lie higher.", "binding_energy_eV": {"r²SCAN": 285.85, "RPBE": 285.69, "PBEsol": 285.73}, "shifts": [{"from": "free SiMe3(NC4H8)'s C bonded to 3 H and Si", "eV": {"r²SCAN": -0.24, "RPBE": -0.51, "PBEsol": -0.34}, "initial-state_part_in_r²SCAN_eV": 1.3, "final-state_part_in_r²SCAN_eV": -1.54}], "in_r²SCAN": {"bader_charge_without_and_with_the_hole_e": [-0.81, -1.53], "species'_gain_of_bader_electrons_with_the_hole": 0.65, "correction_for_the_hole's_images_already_included_eV": 0.0}}, {"line": "C 1s", "atom": "C5", "which_is": "C in C7H18NSi (which has no bond to the surface), bonded to 3 H and Si", "atoms_like_it_with_itself": 1, "bond_lengths_ang": {"H": [1.09, 1.09, 1.09], "Si": [1.87]}, "height_over_the_clean_face's_outermost_heavy_atom_ang": 5.2, "doubt": "The hole draws much of an electron from the slab, although its species has no bond to the surface. That state may be weak in a spectrum, whose main line would then lie higher.", "binding_energy_eV": {"r²SCAN": 286.28, "RPBE": 286.05, "PBEsol": 286.15}, "shifts": [{"from": "free SiMe3(NC4H8)'s C bonded to 3 H and Si", "eV": {"r²SCAN": 0.19, "RPBE": -0.15, "PBEsol": 0.08}, "initial-state_part_in_r²SCAN_eV": 1.8, "final-state_part_in_r²SCAN_eV": -1.61}], "in_r²SCAN": {"bader_charge_without_and_with_the_hole_e": [-0.7, -1.53], "species'_gain_of_bader_electrons_with_the_hole": 0.84, "correction_for_the_hole's_images_already_included_eV": 0.0}}, {"line": "C 1s", "atom": "C6", "which_is": "C in C7H18NSi (which has no bond to the surface), bonded to 2 H and 2 C", "atoms_like_it_with_itself": 2, "bond_lengths_ang": {"H": [1.09, 1.09], "C": [1.52, 1.53]}, "height_over_the_clean_face's_outermost_heavy_atom_ang": 2.8, "doubt": "With a hole in every cell the work function is under 2 eV, so the species probably draws too many electrons. In one such test, putting the holes twice as far apart cut those by 30%, and the line by 0.11 eV. The hole draws much of an electron from the slab, although its species has no bond to the surface. That state may be weak in a spectrum, whose main line would then lie higher.", "binding_energy_eV": {"r²SCAN": 286.63, "RPBE": 286.46, "PBEsol": 286.51}, "shifts": [{"from": "free SiMe3(NC4H8)'s C bonded to 2 H and 2 C", "eV": {"r²SCAN": -0.29, "RPBE": -0.55, "PBEsol": -0.41}, "initial-state_part_in_r²SCAN_eV": 1.15, "final-state_part_in_r²SCAN_eV": -1.44}], "in_r²SCAN": {"bader_charge_without_and_with_the_hole_e": [0.03, -1.09], "species'_gain_of_bader_electrons_with_the_hole": 0.6, "range_of_the_like_atoms'_initial-state_shifts_from_this_one_eV": [0.0, 0.3], "correction_for_the_hole's_images_already_included_eV": 0.0}}, {"line": "O 1s", "atom": "O7", "which_is": "surface O bonded to 3 Ti", "atoms_like_it_with_itself": 1, "bond_lengths_ang": {"Ti": [2.03, 2.03, 2.03]}, "hydrogen_bonds": ["accepted from N, 1.50 Å from the H"], "height_over_the_clean_face's_outermost_heavy_atom_ang": -0.1, "doubt": "With a hole in every cell the work function is under 2 eV, so the species probably draws too many electrons. In one such test, putting the holes twice as far apart cut those by 30%, and the line by 0.11 eV.", "binding_energy_eV": {"r²SCAN": 530.45, "RPBE": 530.32, "PBEsol": 530.53}, "in_r²SCAN": {"bader_charge_without_and_with_the_hole_e": [-1.28, -0.83], "correction_for_the_hole's_images_already_included_eV": -0.01}}], "agreement_of_the_functionals": {"shifts_whose_sign_they_agree_on": 5, "shifts_whose_sign_they_disagree_on": 1, "other_shifts_within_0.1_eV_of_zero_in_one_or_more": 1, "their_mean_span": "0.28 eV, or 23% of the shifts' mean size"}, "clean_face's_top_atoms'_binding_energies_in_r²SCAN_eV": ["O bonded to H and 3 Ti, 0.0 Å deep: 532.67", "N bonded to 6 Ti, 2.3 Å deep: 397.35", "O bonded to 3 Ti, 0.1 Å deep: 530.14"], "structure": {"about": "In Å, with z along the outward normal. The atoms with lines are numbered, and the rest of the species and the slab's nearest atoms follow.", "cell_ang": [[10.347, 0.0, 0.0], [-5.174, 8.961, 0.0], [0.0, 0.0, 26.0]], "atoms": ["Si1 0.00 0.00 0.00", "N2 0.19 -1.62 -0.83", "C3 1.54 -2.25 -0.59", "C4 -1.65 0.70 -0.48", "C5 0.03 -0.36 1.83", "C6 1.26 -3.74 -0.50", "O7 0.00 -1.67 -3.40", "H 0.11 -1.51 -1.91", "C 1.46 1.02 -0.51", "H 1.73 0.80 -1.55", "H 1.20 2.08 -0.45", "H 2.33 0.84 0.12", "H -1.87 0.51 -1.54", "H -2.46 0.28 0.11", "H -1.63 1.78 -0.31", "H -0.13 0.57 2.38", "H -0.77 -1.05 2.13", "H 0.98 -0.77 2.18", "C -0.11 -3.79 0.18", "C -0.87 -2.65 -0.49", "H 2.03 -4.27 0.06", "H 1.19 -4.16 -1.50", "H -0.62 -4.75 0.03", "H -0.02 -3.62 1.26", "H -1.32 -2.96 -1.43", "H -1.64 -2.21 0.14", "H 1.95 -1.87 0.35", "H 2.20 -1.99 -1.42", "Ti -1.74 -1.67 -4.43", "Ti 0.87 -3.18 -4.45", "Ti 0.87 -0.16 -4.45", "O -2.59 -0.19 -3.43", "O 2.57 -0.19 -3.42", "O 0.00 -4.66 -3.42", "H 2.59 2.80 -2.36", "O 2.58 -3.17 -3.43", "O -2.58 -3.17 -3.42", "H 2.59 -6.20 -2.37", "O -0.01 1.30 -3.42", "O 2.58 2.80 -3.33", "N -0.86 -0.19 -5.66", "N 1.72 -1.67 -5.66", "N -0.86 -3.16 -5.65", "O 2.58 -6.16 -3.33", "Ti -1.69 1.25 -4.48", "H 5.18 -1.67 -2.37", "Ti 3.37 -1.67 -4.47", "Ti 3.48 1.24 -4.46", "Ti 0.00 -1.67 -6.86", "Ti -1.69 -4.59 -4.46", "O 5.17 -1.68 -3.33", "Ti 0.77 -6.15 -4.46"]}, "run_times": ["the ground state of a slab in VASP, in PBEsol and then RPBE and then r²SCAN (138 atoms): 2,117 s on 16 vCPUs (Intel Xeon).", "a core hole of a slab in VASP, in PBEsol and then RPBE and then r²SCAN, 7 runs (138 atoms): 2,396 to 4,871 s each on 16 vCPUs (AMD EPYC, Intel Xeon)."]}